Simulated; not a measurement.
{"formula": "Cu2CdO4", "space_group": "I4_1/a", "property": "lattice thermal conductivity", "of": {"temperature_K": 300}, "method": {"name": "the phonons' Boltzmann equation with three-phonon, four-phonon and isotope scattering, and wave-like tunnelling between branches, on forces from r²SCAN", "program": "The DFT code, phono3py 4.13 and FourPhonon 1.3, with our own scripts for the force constants", "known_error": "In our test of r²SCAN near 300 K on 44 crystals that are bonded in three dimensions, it lay typically 13% above single crystals' measured values and 50% above polycrystals', and one in ten was off by a factor of 2."}, "notes": ["The crystal is taken as perfectly ordered, and any mixing of its elements on one kind of site, as in a solid solution, would usually lower the conductivity, and greatly if their masses differ widely.", "The conductivity is a mean over directions, for the perfect lattice as it is at 0 K, whether or not that survives to this temperature.", "The force constants were fitted to the forces in 100 randomly displaced supercells, with Born charges found by perturbation theory with r²SCAN.", "The strongest bonds set the cubic forces' share, which says little of a loosely held atom.", "The carriers' medians are weighted by the heat that each mode carries, and that of the free path needn't be the product of the other two. These medians follow whichever modes still carry the heat, so more scattering can raise them.", "Branches are counted from the lowest at each wavevector.", "The phonons' mesh has 490 wavevectors, and a listed mode's share of the heat is that of all its equivalent wavevectors together. The modes nearest Γ also stand for the longer waves that the mesh misses, so their shares, and those of the lowest frequencies, depend on the mesh.", "Tunnelling between branches is in the conductivity, and is left out of the shares of the heat and of the medians.", "The grains' walls are taken to scatter every phonon. The values by axis within one grain have the bulk crystal's tunnelling.", "Wavevectors q are in the reciprocal axes of the conventional cell.", "The remaining notes are on the crystal's structure and ground state.", "The gap of an oxide of Zn, Cd, In or tetravalent Sn in r²SCAN is often half the real one."], "values": {"conductivity_W_per_m_K": 9.1, "conductivity_by_axis_W_per_m_K": {"a": 8.4, "b": 8.4, "c": 10}, "isotopically_pure_conductivity_W_per_m_K": 9.2, "conductivity_in_100_nm_grains_W_per_m_K": 5.7, "conductivity_by_axis_within_one_100_nm_grain_W_per_m_K": {"a": 5.2, "b": 5.2, "c": 6.5}, "frequency_below_which_heat_is_carried_in_100_nm_grains_cm-1": {"50%": 77, "90%": 224}, "percent_of_heat_by_the_lowest_three_branches_in_100_nm_grains": 71, "lattice_thermal_diffusivity_mm2_per_s": 3.1, "isochoric_heat_capacity_MJ_per_m3_K": 2.96, "heat_carriers": {"median_free_path_nm": 48, "median_speed_km_per_s": 2.9, "median_lifetime_ps": 15, "percent_of_heat_capacity_that_carries_half_the_heat": 0.9}, "frequency_below_which_heat_is_carried_cm-1": {"50%": 63, "90%": 168}, "percent_of_heat_by_frequency_cm-1": {"0 to 50": 39, "50 to 100": 39, "100 to 150": 10, "150 to 200": 4, "200 to 250": 3, "250 to 300": 1, "over 300": 4}, "percent_of_heat_by_branch": {"1": 37, "2": 24, "3": 20, "4": 2, "5": 1, "6": 2, "7 to 42": 13}, "modes_that_carry_the_most_heat": [{"branch": 2, "at": "q = (1/7, 0, 0)", "equivalent_wavevectors": 4, "frequency_cm-1": 26, "speed_km_per_s": 3.0, "lifetime_ps": 100, "percent_of_heat": 4.8}, {"branch": 3, "at": "q = (1/7, 0, 1/5)", "equivalent_wavevectors": 8, "frequency_cm-1": 65, "speed_km_per_s": 5.8, "lifetime_ps": 16, "percent_of_heat": 4.3}, {"branch": 3, "at": "q = (1/7, 0, 0)", "equivalent_wavevectors": 4, "frequency_cm-1": 46, "speed_km_per_s": 5.3, "lifetime_ps": 27, "percent_of_heat": 3.9}, {"branch": 1, "at": "q = (1/7, 0, 1/5)", "equivalent_wavevectors": 8, "frequency_cm-1": 29, "speed_km_per_s": 2.9, "lifetime_ps": 49, "percent_of_heat": 3.5}, {"branch": 1, "at": "q = (1/7, 1/7, 1/5)", "equivalent_wavevectors": 8, "frequency_cm-1": 37, "speed_km_per_s": 3.1, "lifetime_ps": 40, "percent_of_heat": 2.8}, {"branch": 2, "at": "q = (0, 0, 1/5)", "equivalent_wavevectors": 2, "frequency_cm-1": 22, "speed_km_per_s": 3.0, "lifetime_ps": 150, "percent_of_heat": 2.7}, {"branch": 1, "at": "q = (0, 0, 1/5)", "equivalent_wavevectors": 2, "frequency_cm-1": 22, "speed_km_per_s": 3.0, "lifetime_ps": 150, "percent_of_heat": 2.7}, {"branch": 1, "at": "q = (1/7, 0, 0)", "equivalent_wavevectors": 4, "frequency_cm-1": 20, "speed_km_per_s": 3.2, "lifetime_ps": 48, "percent_of_heat": 2.5}], "heat_capacity_weighted_anharmonic_linewidth_percent_of_frequency": 1.5, "cubic_forces_at_classical_thermal_displacements_percent_of_harmonic": 15, "four_phonon_percent_of_heat_carrying_phonons_scattering": 6, "tunnelling_percent_of_conductivity": 4}, "structure": {"origin_choice": 2, "cell": {"a": 5.648, "c": 9.355}, "sites": [["Cu", "8c", 0, 0, 0], ["Cd", "4b", 0, 0.25, 0.625], ["O", "16f", 0.1422, 0.0284, 0.8251]], "relaxed_in": "r²SCAN", "starting_structure": "a calculated one from the Materials Project"}, "ground_state": {"method": "r²SCAN", "program": "dft", "energy_above_hull_meV_per_atom": 0, "magnetic_order": "none"}, "notes_on_the_results": {"notes": ["The conductivity would be 6% higher without four-phonon scattering, and unchanged in the relaxation-time approximation.", "Our own correction for the longest sound waves, which phono3py's mesh samples poorly, gives 14% of the conductivity.", "Tunnelling isn't calculated again for the mean values without four-phonon scattering, with one isotope of each element and in grains, but is held at 0.35 W/(m K).", "By the fitted force constants, the lowest optical mode at Γ is 130 cm⁻¹, moving the atoms mostly along c, with 56% of its kinetic energy on Cd, 34% on Cu and 10% on O; and the lowest mode of the waves that double the cell, at q = (1/2, 0, 1/2), is 80 cm⁻¹, moving the atoms mostly perpendicular to c, with 67% of its kinetic energy on Cd, 16% on Cu and 16% on O.", "A separate calculation of its harmonic spectrum, by frozen waves, found no imaginary mode at its own wavevectors."]}, "run_times": {"this_property": ["Drawing of randomly displaced supercells: 2 s on 4 vCPUs (Intel Xeon).", "r²SCAN single point, 90 runs: from 10 s (42 atoms, 18 k-points) to 28 s (70 atoms, 12 k-points) on 16 vCPUs (AMD EPYC), summing to 27 min.", "r²SCAN single point, 14 runs: from 26 s (42 atoms, 12 k-points) to 45 s (56 atoms, 2×2×2 k-mesh) on 4 vCPUs (AMD EPYC), summing to 8.1 min.", "r²SCAN DFPT permittivity and Born charges with their ground state (14 atoms, 245 k-points, further k-points of its own for the field's response): 33 s on 16 vCPUs (AMD EPYC).", "phono3py and FourPhonon, phonon Boltzmann transport with three-phonon scattering and randomly sampled four-phonon processes, after a fit of force constants to given forces (14 atoms, 490 three-phonon q-points): 4.2 min on 16 vCPUs (Intel Xeon).", "Together these used 8.9 vCPU-hours."]}}